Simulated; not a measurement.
{"formula": "Na2Sr3PaS6", "space_group": "C2/m", "property": "relaxed structure and formation energy", "method": {"name": "r²SCAN+rVV10", "program": "dft", "known_error": "On compounds of Pa to Cm in our tests, with or without rVV10, it missed over 50 measured formation enthalpies by 0.07 to 0.08 eV per atom and 147 volumes by 2.2% on average. Its competing phases and elements may have used any of our builds. Put on one zero, their energies agreed within 0.13 meV per atom in nine of ten, but about one magnetic run in fifty ended in another state."}, "notes": ["A learned potential took the relaxation's first steps, and DFT finished it. No distortion of lower symmetry was looked for, except any that an order of spins or orbitals brings, so the crystal may be unstable against one.", "The values with spin–orbit coupling rest on a further run, with no atom moved and the spins started along c. All the others leave it out. With Pa to Cm we haven't tested the coupling's effect on the formation energy against measurement, and it can differ much between functionals and between programs.", "The hull is built from a list of measured and predicted phases of these elements, in the same method. Most of those were relaxed by a learned potential and then loosely by DFT, which in a few left the potential's cell as it was.", "In our tests the cohesive energies of Th to Cm missed by up to 1 eV per atom.", "A label such as Sr1 counts that element's sites, in the structure's order.", "Our list of phases has no other structure of this formula, so none was compared.", "Few compounds of Pa have been made, so a missing competing phase is likelier than usual.", "A partly filled 5f shell has several states in r²SCAN, and a calculation can end in one that is up to 0.1 eV per atom above the lowest, with another gap and another ranking of the magnetic orders.", "The moments on protactinium are the spins alone, without the orbital moment, which opposes the spin and is usually as large or larger. The real moments on protactinium, and their order, may be quite different, or they may vanish.", "Protactinium has no stable isotope, so this crystal is radioactive.", "With spin–orbit coupling a gap in r²SCAN+rVV10 is usually too narrow, so it needn't be nearer the real one than the gap without.", "r²SCAN+rVV10 can choose the wrong magnetic order, or give one to a crystal that really has none."], "caution": "Some of these results are doubtful; see the notes after them.", "values": {"formation_energy_eV_per_atom": -2.096, "energy_above_hull_meV_per_atom": 20, "cohesive_energy_eV_per_atom": 4.88, "band_gap_eV": 0.77, "gap_is_direct": false, "least_direct_gap_eV": 0.79, "density_g_per_cm3": 4.03, "volume_Å3_per_atom": 25.14, "magnetic_order": "ferromagnetic", "kind_of_order_is_decided_in_this_method": false, "net_moment_μB_per_formula_unit": 1.0, "formation_energy_with_spin_orbit_eV_per_atom": -2.094, "band_gap_with_spin_orbit_eV": 0.63, "dimensions_of_bonding": 3, "is_polar": false, "nearest_neighbours_Å": {"Pa–S": 2.76, "Na–S": 2.93, "Sr–S": 2.93}, "neighbours": {"Na": "6 S (4 at 2.93 and 2 at 2.95 Å) [NaS₆ octahedron, angles 83 to 94°]", "Sr1": "6 S (4 at 2.93 and 2 at 3.09 Å) [SrS₆ octahedron, angles 84 to 96°]", "Sr2": "6 S (2 at 2.93, 2 at 2.97 and 2 at 3.04 Å) [SrS₆ octahedron, angles 83 to 93°]", "Pa": "6 S (2 at 2.76 and 4 at 2.78 Å) [PaS₆ octahedron]", "S1": "1 Pa at 2.76 Å, 2 Na at 2.93 Å and 3 Sr (2 at 2.97 and 1 at 3.09 Å)", "S2": "1 Pa at 2.78 Å, 3 Sr (2 at 2.93 and 1 at 3.04 Å) and 2 Na at 2.93 and 2.95 Å"}, "lowest_mixture_of_other_formulas": [{"formula": "SrS", "space_group": "Fm-3m", "share_of_atoms": 0.5, "formation_energy_eV_per_atom": -2.489, "structure_is_from": "the Materials Project"}, {"formula": "Na2PaS3", "space_group": "C2/m", "share_of_atoms": 0.5, "formation_energy_eV_per_atom": -1.742, "structure_is_by_analogy": true}], "energy_above_that_mixture_meV_per_atom": 20}, "structure": {"cell": {"a": 7.206, "b": 12.463, "c": 7.128, "beta": 109.56}, "sites": [["Na", "4g", 0, 0.165, 0], ["Sr", "2c", 0, 0, 0.5], ["Sr", "4h", 0, 0.3282, 0.5], ["Pa", "2b", 0, 0.5, 0], ["S", "4i", 0.266, 0, 0.2377], ["S", "8j", 0.2371, 0.342, 0.2374]], "relaxed_in": "r²SCAN+rVV10", "before_relaxation": {"source": "a calculated one from the Alexandria database", "space_group": "C2/m", "cell": {"a": 7.279, "b": 12.58, "c": 7.178, "beta": 109.73}, "sites": [["Na", "4g", 0, 0.1654, 0], ["Sr", "2c", 0, 0, 0.5], ["Sr", "4h", 0, 0.3288, 0.5], ["Pa", "2b", 0, 0.5, 0], ["S", "4i", 0.269, 0, 0.2363], ["S", "8j", 0.2357, 0.3435, 0.2383]]}}, "notes_on_the_results": {"notes": ["Through its 6 S, Na shares edges with 3 Na, 6 Sr and 3 Pa, and corners with 6 Sr. Through its 6 S, each Sr shares edges with 4 Na, 6 Sr and 2 Pa, and corners with 4 Na and 2 Pa. Through its 6 S, Pa shares edges with 6 Na and 6 Sr, and corners with 6 Sr.", "The formation energy is relative to bcc Na, fcc Sr (ferromagnetic in r²SCAN+rVV10, unlike the real metal; the moments lower that metal by about 8 meV per Sr atom), tetragonal Pa and orthorhombic S₈.", "The magnetic order is undecided, since the lowest states are too close to rank with confidence. The spins lie 7.1 Å or more apart and hardly couple, so they would be paramagnetic at all but the lowest temperatures.", "The gap depends on the order: in r²SCAN+rVV10 and on the same k-points, another state, with opposed spins and no net moment, has a gap that is 0.08 eV wider.", "The band gap is indirect, from Γ to the zone-boundary point k = (0, 1, 0). Both edges of the gap belong to the majority spin. The least direct gap within one spin lies at the zone-boundary point k = (0, 1, 0). r²SCAN puts the filled 5f levels of protactinium too high and the empty ones too low, so the real gap may be much wider than r²SCAN's. Here k is in the reciprocal axes of the conventional cell."]}, "run_times": {"relaxation_and_ground_state": ["The learned potential PET-MAD, first guess at the structure, which DFT may not use (12 atoms): 14 s on 4 vCPUs (AMD EPYC).", "r²SCAN+rVV10 single point, 2 runs (12 atoms): 7 s (4×4×4 k-mesh, light settings) and 22 s (36 k-points, spin-polarised) on 4 vCPUs.", "r²SCAN+rVV10 single point, 10 runs (spin-polarised): from 5 s (12 atoms, 4×4×4 k-mesh, light settings) to 19 s (24 atoms, 32 k-points, light settings) on 16 vCPUs, summing to 1.7 min.", "r²SCAN+rVV10 relaxation (12 atoms, 4×4×4 k-mesh, spin-polarised, 5 steps): 9 s on 16 vCPUs (AMD EPYC).", "r²SCAN+rVV10 single point with band energies, 3 runs (12 atoms, spin-polarised): from 10 s (160 k-points, bands at 10 k-points) to 15 s (160 k-points, bands at 150 k-points) on 16 vCPUs, summing to 35 s.", "r²SCAN+rVV10+SOC single point with band energies, 2 runs (12 atoms, 36 k-points): 11 s (bands at 14 k-points) and 30 s (with a search for the band edges over many further k-points) on 16 vCPUs.", "Together these used 53 vCPU-minutes."]}}